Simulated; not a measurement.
{"formula": "SrNb2O6", "space_group": "P-31m", "property": "core-level shift in X-ray photoemission", "of": {"line": "Nb 3d", "reference": "niobium, in space group 229"}, "method": {"name": "r²SCAN without spin–orbit coupling, with a core electron taken out of one atom in a supercell of 54 atoms, and the valence electrons relaxed (ΔSCF). Our own script subtracts the reference crystal's result", "program": "VASP 6.6.1, with our DFT code and pydefect 0.10.1 for a charged supercell's images", "known_error": "In our tests on 16 lines of oxides with a gap, 11 shifts were 0.4 to 1.5 eV above the measured ones, by 1.1 on average, and the others, which were Ti's and those of the narrow-gap Bi₂O₂Se, were up to 0.8 below them."}, "notes": ["The hole leaves the supercell charged. The screening part includes a correction of +0.52 eV for its periodic images, with the electrons' permittivity of 3.1 to 4.6 that our DFT code gives in r²SCAN.", "Counted from the valence band's top, as the known error's measurements of such crystals are too, a shift tells as much of that top as of the atom's charge. Counted from the Fermi level, as most spectra are, the line would lie higher by up to that top's real distance from the conduction band. The top is r²SCAN's, whose error differs between kinds of state, so a small shift between two crystals with unlike tops may be the functional's.", "A positive shift is a higher binding energy than the reference's. The initial-state part is from the level's depth in the ground state, and the screening part is positive where the hole is screened less well than in the reference. Satellites, vibrations and surfaces are left out.", "The level's depth is from the crystal's own cell, and the screening part from two runs of the supercell with the same settings, with the hole and without. There the hole's atom is a species of its own, and the others may have softer PAW files.", "The reference was calculated at its measured structure.", "The remaining notes are on the crystal's structure and ground state.", "In a wide-gap oxide of Ti, V, Nb, Ta, Mo or W, the gap in r²SCAN is typically 0 to 15% below the measured edge of absorption, by our tests."], "structure": {"cell": {"a": 5.314, "c": 5.299}, "sites": [["Sr", "1a", 0, 0, 0], ["Nb", "2d", "1/3", "2/3", 0.5], ["O", "6k", 0.3817, 0, 0.293]], "relaxed_in": "r²SCAN", "starting_structure": "a calculated one from the Alexandria database"}, "values": {"binding_energy_from_the_valence_band_top_eV": 204.57, "binding_energy_shift_eV": 2.27, "initial_state_part_eV": 0.35, "screening_part_eV": 1.92, "counted_from": "the valence band's top", "reference_counted_from": "the Fermi level"}, "ground_state": {"method": "r²SCAN", "program": "our DFT code", "energy_above_hull_meV_per_atom": 34, "magnetic_order": "none"}, "notes_on_the_results": {"notes": ["The remaining notes are on the crystal's structure and ground state.", "The crystal lies 34 meV per atom above another structure of this formula, a measured one (COD 1530911) in space group P2_1/c."]}, "run_times": {"this_property": ["Our DFT code, r²SCAN DFPT permittivity and Born charges with their ground state (9 atoms, 81 k-points, further k-points of its own for the field's response): 9 s on 4 vCPUs (AMD EPYC).", "pydefect, image-charge correction: 1 s on 4 vCPUs (AMD EPYC).", "Its runs, timed or not, include those on its reference."]}}